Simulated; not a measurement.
{"formula": "K3AgCu2F9", "space_group": "P-1", "property": "magnetic ordering temperature, exchange couplings and magnons", "method": {"name": "r²SCAN+U (U = 3 eV on Cu) fit to collinear orders' energies, with a classical Monte Carlo", "program": "The DFT code and UppASD 6.0.2", "known_error": "Our tests had too few crystals with such spins to give its error."}, "notes": ["These values belong to the calculated collinear order, which may well not be the real one, and another order would have others.", "The couplings are from the energies of collinear orders, with the relaxed crystal held. 24 runs were made, in cells of up to 60 atoms. The k-meshes have 24 to 48 points.", "The Curie–Weiss temperature is much rougher than an ordering temperature, and can have the wrong sign where couplings compete.", "With the same couplings, quantum spins S would have mean-field and Curie–Weiss temperatures (S + 1)/S times as large as these classical ones.", "With a U the couplings and magnons may still be too strong. Classical spins order too low, which can hide that in the temperature.", "The remaining notes are on the crystal's structure and ground state.", "r²SCAN+U can choose the wrong magnetic order, or give one to a crystal that really has none.", "Where Cu is beyond divalent, the gap and the moments can be false: r²SCAN with a U gave both to LaCuO₃, whose films are paramagnetic metals (Wang et al., arXiv:2504.07369, 2025).", "With a U, an order of the d orbitals can distort a crystal far more than it really does."], "caution": "Some of these results are doubtful; see the notes after them.", "structure": {"cell": {"a": 5.752, "b": 5.847, "c": 7.214, "alpha": 89.11, "beta": 89.45, "gamma": 60.76}, "sites": [["K", "1a", 0, 0, 0], ["K", "2i", 0.3475, 0.3245, 0.673], ["Ag", "1b", 0, 0, 0.5], ["Cu", "2i", 0.317, 0.3437, 0.1558], ["F", "1c", 0, 0.5, 0], ["F", "1d", 0.5, 0, 0], ["F", "1e", 0.5, 0.5, 0], ["F", "2i", 0.1332, 0.198, 0.3142], ["F", "2i", 0.1367, 0.6871, 0.3138], ["F", "2i", 0.4009, 0.7944, 0.6769]], "relaxed_in": "r²SCAN+U (U = 3 eV on Cu)", "starting_structure": "a calculated one from the Alexandria database"}, "values": {"neel_temperature_K": null}, "ground_state": {"method": "r²SCAN+U", "program": "dft", "energy_above_hull_meV_per_atom": 20, "magnetic_order": "antiferromagnetic"}, "notes_on_the_results": {"notes": ["Without a U, this fit gave KCuF₃ five times its measured temperature, so with spins on Cu none of the figures below is given as a value.", "They are fitted to E = −Σ J e·e over pairs of unit vectors, so a positive J favours parallel spins. There are 16 couplings, out to 5.9 Å, which take in those of longer bonds. Of the couplings, 2 are too small to tell from none, and taken as none. The fit misses the energies by 0.30 meV per spin, where those energies span 39 meV per spin. The spins are Ag 1.0 and Cu 1.0 μB, by the orders' net moments. Divalent silver is like divalent copper, for which KCuF₃ came out over four times too warm, and it has hardly been tested here.", "The chief couplings in meV, each with the first atom's number of such neighbours and how their spins lie: Cu–Cu −16.2 (1 at 3.90 Å, opposed), −4.8 (1 at 4.05 Å, parallel), +1.7 (1 at 4.19 Å, opposed), −0.45 (2 at 5.85 Å, opposed), −0.6 (2 at 5.87 Å, parallel), −0.9 (1 at 5.89 Å, opposed); Ag–Cu −7.3 (2 at 4.11 Å, opposed), +3.7 (2 at 4.19 Å, parallel), +1.9 (2 at 4.24 Å, parallel), −0.8 (2 at 5.81 Å, opposed), +1.8 (2 at 5.84 Å, parallel); Ag–Ag −1.8 (2 at 5.75 Å, opposed), −21.4 (2 at 5.85 Å, opposed), +1.4 (2 at 5.87 Å, parallel).", "All of one atom's couplings add up to: Ag +80.3, Cu +25.7 meV. In such a sum each counts as positive where it favours this order. In the model, parallel spins lie 37 meV per spin above this order, with the structure held.", "Cooled in UppASD, the model ends in a spiral or canted state, 0.21 meV per spin below this order. That gain is 0.9% of the cooled state's energy. In that state the Cu–Cu pairs at 4.05 Å that are parallel in this order have a mean cosine of +0.25, and the Ag–Cu pairs at 4.24 Å that are parallel in this order have a mean cosine of +0.60. The gain is under twice what the fit misses its own energies by, so it doesn't show which state is really lower.", "In a classical Monte Carlo (UppASD) the cooled state orders at 130 K, against 229 K in mean field. That state isn't the collinear order that was calculated, but is nearly level with it and has no net moment either. The Curie–Weiss temperature is −117 K for these classical spins.", "The remaining notes are on the crystal's structure and ground state.", "The crystal's relaxation began in space group P-3m1 with 15 atoms in the primitive cell, and didn't keep that symmetry.", "The crystal has moments on Ag, which has no U, and in our tests on such compounds the gap in r²SCAN+U was typically a third of HSE06's."]}, "run_times": {"this_property": ["r²SCAN+U single point, 24 runs (spin-polarised): from 11 s (30 atoms, 48 k-points) to 3.3 min (60 atoms, 36 k-points) on 16 vCPUs, summing to 20 min.", "UppASD, classical Heisenberg Monte Carlo temperature scan with the model's ground state (6 spins and 42 couplings per cell, supercells of some thousands of spins): 45 s on 16 vCPUs (AMD EPYC).", "Together these used 5.4 vCPU-hours."]}}